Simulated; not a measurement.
{"title": "A matched pair for the selective deposition of HfO₂: Hf(NMe₂)₄, with no inhibitor, on W(110) and on fluorinated HfO₂", "precursor": "Hf(NMe₂)₄ [tetrakis(dimethylamido)hafnium]", "series": ["Selective deposition: Hf(NMe₂)₄ [tetrakis(dimethylamido)hafnium], with no inhibitor, on two surfaces. The first is bare W(110), and the second is each member in turn"], "method": "Plane-wave PAW DFT, on periodic slabs. Learned potentials quenched any glass and proposed the poses and paths, and r²SCAN+rVV10 refined the lowest, so it gives the structures, bond lengths and charges. The other functionals' energies are single points on those structures, with hybrids only where the slab has a gap. A lower pose or path may exist, and only a few sorts of first reaction were searched.", "known_errors": "Such calculations failed our test of whether they predict a measured selectivity. A kinetic rule, which we fixed beforehand, turned their energies into a call of growth on one surface, on the other, or with no selectivity. It was right for 22 of 50 published cases (44%), where always saying “no selectivity” is right for 25. Of the 25 selective cases it got 6 and had 3 backwards, and it called 9 of the other 25 selective. Where all the functionals agreed it was right for 19 of 38. On 24 further cases it got 11, as does that same guess. This tests the slabs, the energies and that rule together, and says nothing of any one energy's accuracy. The simpler comparisons of rates that are given here weren't tested themselves, and neither they nor the methods' agreement should be read as a forecast of whether or where a film grows. Each surface is one small, ideal patch, which is taken to stay as it is. A rate is that of the most reactive site that was found, however scarce, so a face with few such sites can seem as reactive as one with many. Steps, grain boundaries, dirt, later reactions, the precursor's decomposition in the gas and the growth of nuclei are left out, so a ratio of first steps' rates isn't a film's selectivity. This method's transition states missed our check against measurements: r²SCAN+rVV10 put 18 of 19, mostly of small molecules on silicon and metals, lower against the gas than experiments do, and was off by 0.38 eV on average (76% of their mean size, or 3.7 decades in a rate at 250 °C), and rev-vdW-DF2 by 0.30 eV (59%). A second check judged r²SCAN+rVV10's mean errors by pass marks that we fixed beforehand. Its measurements are mostly of small molecules, and its desorptions mostly of weakly bound ones, near 200 K. The 55 free-energy barriers to desorption from metals were 22% off, mostly too high, which passes, but is no better than guessing one value for all (rev-vdW-DF2 was 30% off, mostly too low, and misses). Without Au and Ag r²SCAN+rVV10's error is 32%, which would miss. The 31 on bare oxides and graphite were 18% off, which passes (rev-vdW-DF2 was 29% off, and misses). The 20 prefactors of desorption were 1.5 decades off, mostly too high, which only just passes, but is no better than guessing one value for all. The 16 free-energy barriers to a first reaction on metals were 26% off, mostly too low, which misses (rev-vdW-DF2 was 26% off, mostly too low, and misses). The 14 free-energy barriers to a layer's decomposition on metals were 51% off, mostly too high, which misses, and is no better than guessing one value for all (rev-vdW-DF2 was 50% off, and misses). The worst was four times too high, in a perfect layer that left its fragments no free site, and 3 more layers gave no value. The 10 chances that a precursor reacts at a collision were 4.2 decades off, too high in 8, which misses, and is no better than guessing one value for all (rev-vdW-DF2 was 4.0 decades off, too high in 8, and misses). About half of those references are our estimates from the dose that saturates a face, whereas the calculation is for its best site. The 12 chances that H₂ or CH₄ reacts at a collision with a metal were 1.6 decades off, too high in 12, which passes (rev-vdW-DF2 was 1.0 decades off, too high in 10, and passes). The 43 full layers' densities were 27% off, which misses. On metals the outcome was right for 42 of 43 molecules that react on heating, and 18 of 27 that leave whole, which misses. Another 5 of its slowest cases hadn't ended. No rate was checked for a precursor of Mo, Ru or Hf, on a native oxide, or for any precursor on a layer. The fluorinated HfO₂ slab isn't in its lowest form. The values here count from the slab as it was prepared, unless they say otherwise.", "definitions": "Energies are electronic ones, in eV, with no zero-point term. A binding energy, a top and a reaction energy count from the surface and the molecule apart, and are negative where they lie lower. A reaction's top is its highest saddle, or what stands in for one, and its products may lie higher still. Its barrier is that top above the whole molecule's bound state, as it's given. No barrier was searched between that state and the gas or a path's start, so the desorption barrier is taken as the binding's size. A reaction's values are those of the site where its path was followed, and its product may lie lower at another. A table of the fastest reaction's rates takes each method's own fastest at each temperature. A star marks what is bound to the surface, and ·H a molecule or ligand that has taken up a hydrogen.", "rates": {"about": "Rates are by transition-state theory, from each named method's energies on r²SCAN+rVV10's structures, with a value for each temperature. The spread is the range of the methods' logarithms. rev-vdW-DF2 and optB88-vdW are close kin, so their agreement shows little. Gases are ideal, with their translation, rigid rotation, symmetry number and spin. Calculated vibrations are r²SCAN+rVV10's harmonic ones, of the whole molecule and of the surface's light atoms that it engages. A small imaginary one counts as real, and any under 50 cm⁻¹ is raised to that. Estimated vibrations come from a rule of ours, which turns a gas's rigid motions into soft vibrations and is fitted to calculated ones, so their prefactors are only typical ones. On 919 calculated states, most of them outside that fit, it misses the free energy's thermal part by 12% on average (about 13-fold in a rate at 280 °C), and by far more with bulky ligands, so it's shifted to match a like calculated state where there is one. Every site is taken to cover 0.2 nm², to match the calculated one, to ignore its neighbours and to trap each molecule that strikes it while it's empty. Desorption follows from that by detailed balance. “At once” marks a constant over kT/h, about 10¹³ s⁻¹, where this theory fails and no spread is given. A reaction's rate is how fast an unreacted site is converted for good, if that were its only reaction. A product can fall back until its by-product leaves, or until a further step uses it up, which is assumed to take a second. Only the time that a site spends unreacted is counted, so a rate can exceed that step's. An H atom that splits off an arriving molecule on a metal is assumed not to return. The rate includes the wait for a molecule, so it can't exceed the collisions, and methods that all reach that limit may still differ on the barrier. Tunnelling, other conformers and a weakly bound molecule's free gliding are left out, so the spread isn't the whole error. These are single steps on an ideal face, and not rates of growth.", "celsius": [150, 250, 350], "pressures_Pa": {"precursor": 10}}, "surfaces": {"W(110)": {"is": "bare W(110)", "work_function_eV": {"r²SCAN+rVV10": 4.99}}, "fluorinated HfO₂": {"is": "amorphous HfO₂ with 6.7 F per nm²", "note": "This is one patch of 1.2 nm² of one glass, whose sites differ from each other and from other patches'.", "slab's_band_edges_from_the_vacuum_eV": {"r²SCAN+rVV10": {"highest_filled": -7.09, "lowest_empty": -2.74}, "HSE06-D3(BJ)": {"highest_filled": -7.78, "lowest_empty": -2.34}}}}, "precursor_on_the_clean_surfaces": {"W(110)": {"cell": "1.13 nm², 64 atoms before the gas, 3×3 k-points and 510 eV", "whole_molecule": {"held_by": "3 bonds between its Hf and the face's W and 3 bonds between its N and the face's W", "shortest_distances_Å": {"its Hf to the face's W": 2.97, "its N to the face's W": 2.3}, "its_most_stretched_bond": "Hf–N, by 7%", "bader_charge_of_the_bound_molecule_e": -0.37, "binding_energy_eV": {"r²SCAN+rVV10": -4.02, "rev-vdW-DF2": -3.41, "optB88-vdW": -3.36, "spread": "0.66 eV (16%)"}, "vibrations": "calculated", "desorption": {"log10_prefactor_per_second_at_250_C": 23.8, "log10_rate_constant_per_second": {"r²SCAN+rVV10": [-23.7, -14.6, -8.5], "rev-vdW-DF2": [-16.6, -8.8, -3.6], "optB88-vdW": [-15.9, -8.3, -3.2], "spread": [7.8, 6.3, 5.3]}}}, "fastest_reaction_by_r²SCAN+rVV10_at_250_C": {"equation": "Hf(NMe₂)₄ → C₈H₂₃HfN₄* + H*, by C–H scission", "sort": "scission of one of its C–H bonds", "lengths_at_its_top_Å": {"C–H, parting": 1.48}, "bader_charge_of_the_gas's_atoms_at_its_end_e": -1.24, "barrier_eV": {"r²SCAN+rVV10": 0.4, "rev-vdW-DF2": 0.37, "optB88-vdW": 0.44, "spread": "0.07 eV (18%)"}, "top_eV": {"r²SCAN+rVV10": -3.62, "rev-vdW-DF2": -3.04, "optB88-vdW": -2.92, "spread": "0.70 eV (19%)"}, "reaction_energy_eV": {"r²SCAN+rVV10": -4.89, "rev-vdW-DF2": -4.13, "optB88-vdW": -3.96, "spread": "0.93 eV (19%)"}, "vibrations": "calculated", "log10_prefactor_per_second_at_250_C": 13.2}, "log10_rate_of_the_fastest_reaction_per_site_per_second": {"r²SCAN+rVV10": [4.1, 4.1, 4.0], "rev-vdW-DF2": [4.1, 4.1, 4.0], "optB88-vdW": [4.1, 4.1, 4.0], "spread": [0.0, 0.0, 0.0]}, "other_reactions": [{"equation": "Hf(NMe₂)₄ → Hf(NMe₂)₃* + NMe₂*", "doubts": ["Some of these results are doubtful; see the notes after them."], "r²SCAN+rVV10": {"top_eV": -3.58, "reaction_energy_eV": -4.24}, "notes_on_the_results": {"doubts": ["At 250 °C its product mostly falls back.", "One of its bonds parts where no saddle was located, so its saddle is that of another stage."]}}]}, "fluorinated HfO₂": {"cell": "1.19 nm², 97 atoms before the gas, 1×1 k-points and 570 eV", "whole_molecule": {"held_by": "1 bond between its Hf and the face's F and 2 bonds between its N and the face's Hf", "shortest_distances_Å": {"its Hf to the face's F": 2.25, "its N to the face's Hf": 2.38}, "its_most_stretched_bond": "Hf–N, by 8%", "bader_charge_of_the_bound_molecule_e": 0.2, "binding_energy_eV": {"r²SCAN+rVV10": -2.92, "rev-vdW-DF2": -2.3, "optB88-vdW": -2.75, "HSE06-D3(BJ)": -2.93, "ωB97M-V": -3.04, "spread": "0.74 eV (25%)"}, "vibrations": "calculated", "desorption": {"log10_prefactor_per_second_at_250_C": 23.2, "log10_rate_constant_per_second": {"r²SCAN+rVV10": [-9.4, -3.2, 1.1], "rev-vdW-DF2": [-2.1, 2.8, 6.0], "optB88-vdW": [-7.4, -1.6, 2.4], "HSE06-D3(BJ)": [-9.6, -3.3, 0.9], "ωB97M-V": [-11.0, -4.4, 0.0], "spread": [8.9, 7.2, 6.0]}}}, "fastest_reaction_by_r²SCAN+rVV10_at_250_C": {"equation": "Hf(NMe₂)₄ → Hf(NMe₂)₃* + NMe₂*", "doubts": ["Some of these results are doubtful; see the notes after them."], "sort": "scission of its Hf–NMe₂ bond", "lengths_at_its_top_Å": {"Hf–N, parting": 3.24, "Hf–F, forming": 2.05, "N–Hf, forming": 2.14}, "bader_charge_of_the_gas's_atoms_at_its_end_e": 0.26, "barrier_eV": {"r²SCAN+rVV10": 1.37, "rev-vdW-DF2": 1.17, "optB88-vdW": 1.25, "HSE06-D3(BJ)": 1.32, "ωB97M-V": 1.5, "spread": "0.33 eV (24%)"}, "top_eV": {"r²SCAN+rVV10": -1.54, "rev-vdW-DF2": -1.13, "optB88-vdW": -1.5, "HSE06-D3(BJ)": -1.61, "ωB97M-V": -1.54, "spread": "0.48 eV (31%)"}, "reaction_energy_eV": {"r²SCAN+rVV10": -3.01, "rev-vdW-DF2": -2.43, "optB88-vdW": -2.88, "HSE06-D3(BJ)": -3.12, "ωB97M-V": -3.11, "spread": "0.69 eV (23%)"}, "vibrations": "calculated", "log10_prefactor_per_second_at_250_C": 15.4, "notes_on_the_results": {"doubts": ["Another proposed path, which might be lower, came to nothing in DFT.", "Its saddle is very loose, or another motion's."]}}, "log10_rate_of_the_fastest_reaction_per_site_per_second": {"r²SCAN+rVV10": [-0.4, 2.3, 2.4], "rev-vdW-DF2": [1.9, 3.6, 4.0], "optB88-vdW": [1.1, 2.9, 3.3], "HSE06-D3(BJ)": [0.2, 2.9, 3.2], "ωB97M-V": [-2.0, 1.3, 2.3], "spread": [3.9, 2.3, 1.7]}, "other_reactions": [{"equation": "F* + Hf(NMe₂)₄ → NMe₂* + HfF(NMe₂)₃", "doubts": ["Some of these results are doubtful; see the notes after them."], "r²SCAN+rVV10": {"top_eV": -2.39, "reaction_energy_with_the_by_product_in_the_gas_eV": -0.24}, "notes_on_the_results": {"doubts": ["On its path the molecule comes near its periodic image, so the values include that contact."]}}]}}, "comparison": {"about": "These are calculated steps on ideal slabs, and no forecast of whether or where a film grows, even where the methods agree. A rule that we built on such steps called 22 of 50 published cases of selective deposition rightly (44%), where always saying “no selectivity” gets 25. What follows comes from the same states as the rates above. The precursor's uptake is how often an empty site gains it for at least a second. Where the bound molecule stays that long, every collision is assumed to count, less any that a calculated saddle before that state turns back. Otherwise it's the collisions times the chance of its likeliest reaction that leaves its central atom there. It has a range where a product can fall back or carry that atom off, or where the whole molecule, if it ignored its neighbours, would fill most sites but leaves within a second, as the further step that uses that state up takes a second or no time. Where r²SCAN+rVV10 has a by-product leave within that second, its calculated exit is the further step, and gives no range.", "log10_of_the_precursor's_uptake_on_W(110)_over_that_on_fluorinated HfO₂": {"r²SCAN+rVV10": [0.0, 0.0, 0.0], "rev-vdW-DF2": [0.0, 0.2, "0.0 to 3.3"], "optB88-vdW": [0.0, 0.0, 0.1], "spread": [0.0, 0.2, 3.3]}, "at_250_C": "By r²SCAN+rVV10, on W(110) the precursor binds by 4.0 eV and stays, and is assumed to be taken up at every collision, which is an upper limit, as any barrier on its way in is left out. On fluorinated HfO₂ the precursor binds by 2.9 eV and stays, and is assumed to be taken up at every collision, which is an upper limit, as any barrier on its way in is left out. On fluorinated HfO₂ the precursor also reacts and leaves again (F* + Hf(NMe₂)₄ → NMe₂* + HfF(NMe₂)₃), at about 10^-2 s⁻¹, which doesn't deposit its central atom but changes the face. Its calculated uptake is within tenfold on the two by all 3 methods. It's over 1 s⁻¹ on both by all 3 methods."}, "run_times": {"about": "Measured hours of all the calculations that this pair draws on, most of which other records share. A card is a GPU.", "programs": ["dft", "dft", "PET-MAD-S 1.6.0", "simple-dftd3 1.7"], "r²SCAN+rVV10": {"core_hours": 632.37}, "rev-vdW-DF2": {"core_hours": 23.93}, "optB88-vdW": {"core_hours": 19.62}, "HSE06-D3(BJ)": {"core_hours": 54.65, "card_hours": 0.01}, "ωB97M-V": {"core_hours": 141.97, "card_hours": 0.02}, "searches, and other runs": {"core_hours": 129.67, "card_hours": 0.1}}}